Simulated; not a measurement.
{"formula": "Rb3(B12H12)Cl", "space_group": "R-3m", "property": "band gap under pressure", "method": {"name": "r²SCAN, from cells of slightly less and more volume with the shape and atoms relaxed, at 0 K", "program": "dft", "known_error": "In our tests of r²SCAN on nine mostly stiff crystals without moments, the gap's dE/d ln V was on average 1.0 eV from the measured one and its dE/dP 7 meV per GPa, though a soft crystal's error per GPa can be many times that."}, "notes": ["The remaining notes are on the crystal's structure and ground state.", "The gap in r²SCAN is typically 20 to 30% too narrow, by our tests."], "structure": {"cell": {"a": 10.07, "c": 11.329}, "sites": [["Rb", "9d", 0.5, 0, 0.5], ["B", "18h", 0.0586, 0.9414, 0.3817], ["B", "18h", 0.095, 0.905, 0.5282], ["H", "18h", 0.1, 0.9, 0.2979], ["H", "18h", 0.1623, 0.8377, 0.5498], ["Cl", "3a", 0, 0, 0]], "relaxed_in": "r²SCAN", "starting_structure": "a calculated one from the Materials Project"}, "values": {"gap_slope_with_pressure_meV_per_GPa": 144, "gap_slope_with_log_volume_eV": -2.55, "least_direct_gap_slope_with_log_volume_eV": -2.91, "hydrostatic_bulk_modulus_GPa": 17.7}, "ground_state": {"method": "r²SCAN", "program": "dft", "energy_above_hull_meV_per_atom": 0, "band_gap_eV": 5.65, "magnetic_order": "none"}, "notes_on_the_results": {"notes": ["With 2% less and more volume (steps of 0.02 in ln V), and the shape and atoms relaxed, the pressure changes by +0.37 and −0.33 GPa, which is a bulk modulus of 17.7 GPa. Each 1% of volume changes a by 0.31% and c by 0.37%.", "The r²SCAN gap changes by +50 meV when squeezed and by −52 meV when stretched, so dE/d ln V is −2.55 eV and dE/dP is 144.1 meV per GPa.", "The least direct gap changes by +58 meV when squeezed and by −59 meV when stretched, so its dE/d ln V is −2.91 eV and its dE/dP is 164.4 meV per GPa."]}, "run_times": {"this_property": ["r²SCAN relaxation in a fixed cell, 5 runs (28 atoms, 128 k-points): from 8 s (1 step) to 14 s (5 steps) on 16 vCPUs (AMD EPYC), summing to 54 s.", "r²SCAN single point with band energies, 3 runs (28 atoms, 32 k-points, bands at 24 k-points): 5 to 6 s each on 16 vCPUs (AMD EPYC), summing to 17 s.", "Together these used 19 vCPU-minutes."]}}